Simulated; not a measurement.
{"formula": "YNiZnGa2", "space_group": "I-4m2", "property": "electric field gradients and quadrupole couplings", "method": {"name": "r²SCAN", "program": "our DFT code", "known_error": "In our tests on 74 crystals, 83 quadrupole couplings of various elements lay typically 10% from the measured ones, and within 25% four times in five, though small ones can be far off."}, "notes": ["The gradients are for atoms at rest. Vzz is the tensor's principal value of largest size. A coupling is the size of eQVzz/h, for the isotope's tabulated quadrupole moment Q (Stone, IAEA, INDC(NDS)-0833, 2021).", "The gradient at Ni is less sure than the known error says. In our repeats of gradients over 0.3 × 10²¹ V/m² that passed our other checks, our DFT code's and VASP's sizes differed by over a quarter at 17 of 48 sites of Ni and 12 of 44 of Ir, against 4% of all others."], "caution": "Some of these results are doubtful; see the notes after them.", "values": {"sites": {"Y": {"Vzz_1e21_V_per_m2": 1.36, "asymmetry": 0.0}, "Ni": {"Vzz_1e21_V_per_m2": -0.8, "asymmetry": 0.0, "isotope": "61Ni", "quadrupole_coupling_size_MHz": 3.13, "highest_NQR_line_MHz": 1.57}, "Zn": {"Vzz_1e21_V_per_m2": -0.29, "asymmetry": 0.0, "isotope": "67Zn", "quadrupole_coupling_size_MHz": 0.869, "highest_NQR_line_MHz": 0.261}, "Ga": {"Vzz_1e21_V_per_m2": -3.09, "asymmetry": 0.95, "Vzz_axis": "at right angles to c", "isotope": "69Ga", "quadrupole_coupling_size_MHz": 12.8, "highest_NQR_line_MHz": 7.3}}}, "structure": {"cell": {"a": 4.089, "c": 10.158}, "sites": [["Y", "2a", 0, 0, 0], ["Ni", "2c", 0, 0.5, 0.25], ["Zn", "2d", 0, 0.5, 0.75], ["Ga", "4e", 0, 0, 0.3783]], "relaxed_in": "r²SCAN", "starting_structure": "a calculated one from the Alexandria database"}, "ground_state": {"method": "r²SCAN", "program": "our DFT code", "energy_above_hull_meV_per_atom": 64, "magnetic_order": "none"}, "notes_on_the_results": {"notes": ["By Löwdin's projections, Ga's p orbital along the axis of Vzz holds 0.97 electrons, and the two across it 0.94 each on average. These counts move charge from anions to cations, so they compare only between sites with like neighbours, and to about 0.03 electron. In our tests an imbalance of under 0.2 electron followed the gradient poorly.", "At Y, Ni and Zn, a coarser mesh of k-points may change the gradient by up to a quarter, or by 0.04 × 10²¹ V/m² where it is small.", "Where the asymmetry is near 1, Vzz's sign and axis say little."]}, "run_times": {"this_property": ["Our DFT code, r²SCAN single point with electric field gradients, 2 runs (5 atoms): 33 s (2,304 k-points) and 67 s (4,608 k-points) on 4 vCPUs (AMD EPYC).", "Our DFT code, r²SCAN single point (5 atoms, 1,125 k-points): 24 s on 4 vCPUs (AMD EPYC).", "Together these used 8.3 vCPU-minutes."]}}